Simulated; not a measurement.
{"formula": "SrMn(SO4)2", "space_group": "R-3", "property": "relaxed structure and formation energy", "method": {"name": "r²SCAN+U (U = 1.7 eV on Mn)", "program": "dft", "known_error": "On oxides and halides with a U in our tests, it missed measured formation enthalpies by 0.03 eV per atom and volumes by 1% on average. Its competing phases and elements may have used one too. Put on one zero, their energies agreed within 0.13 meV per atom in nine of ten, but about one magnetic run in fifty ended in another state."}, "notes": ["A learned potential took the relaxation's first steps, and DFT finished it. No distortion of lower symmetry was looked for, except any that an order of spins or orbitals brings, so the crystal may be unstable against one.", "The hull is built from a list of measured and predicted phases of these elements, in the same method. Most of those were relaxed by a learned potential and then loosely by DFT, which in a few left the potential's cell as it was.", "The energies of the metals with a U, and of O₂, F₂ and Cl₂, each have a shift that is fitted to measured formation enthalpies.", "A label such as O1 counts that element's sites, in the structure's order.", "Our list of phases has no other structure of this formula, so none was compared.", "In our tests on oxides of divalent Mn or Ni, the gap in r²SCAN with a U was mostly too narrow, by up to 1.8 eV.", "r²SCAN+U can choose the wrong magnetic order, or give one to a crystal that really has none."], "caution": "Some of these results are doubtful; see the notes after them.", "values": {"formation_energy_eV_per_atom": -2.162, "energy_above_hull_meV_per_atom": 23, "band_gap_eV": 5.17, "gap_is_direct": false, "least_direct_gap_eV": 5.56, "density_g_per_cm3": 3.81, "volume_Å3_per_atom": 12.16, "magnetic_order": "ferromagnetic", "kind_of_order_is_decided_in_this_method": false, "net_moment_μB_per_formula_unit": 5.0, "dimensions_of_bonding": 3, "is_polar": false, "nearest_neighbours_Å": {"S–O": 1.48, "Mn–O": 2.19, "Sr–O": 2.82}, "neighbours": {"Sr": "12 O (6 at 2.82 and 6 at 2.83 Å) [SrO₁₂ cuboctahedron]", "Mn": "6 O at 2.19 Å [MnO₆ octahedron]", "S": "4 O at 1.48 Å", "O1": "1 S at 1.48 Å and 3 Sr at 2.82 Å", "O2": "1 S at 1.48 Å, 1 Mn at 2.19 Å (S–O–Mn 128°) and 1 Sr at 2.83 Å"}, "lowest_mixture_of_other_formulas": [{"formula": "MnSO4", "space_group": "Cmcm", "share_of_atoms": 0.5, "formation_energy_eV_per_atom": -1.848, "structure_is_from": "the Materials Project"}, {"formula": "SrSO4", "space_group": "P2_1/c", "share_of_atoms": 0.5, "formation_energy_eV_per_atom": -2.523, "structure_is_by_analogy": true}], "energy_above_that_mixture_meV_per_atom": 23}, "structure": {"cell": {"a": 4.851, "c": 21.482}, "sites": [["Sr", "3a", 0, 0, 0], ["Mn", "3b", 0, 0, 0.5], ["S", "6c", 0, 0, 0.2498], ["O", "6c", 0, 0, 0.3188], ["O", "18f", 0.0045, 0.2923, 0.7716]], "relaxed_in": "r²SCAN+U (U = 1.7 eV on Mn)", "before_relaxation": {"source": "a calculated one from the Alexandria database", "space_group": "R-3", "cell": {"a": 4.912, "c": 21.954}, "sites": [["Sr", "3a", 0, 0, 0], ["Mn", "3b", 0, 0, 0.5], ["S", "6c", 0, 0, 0.2492], ["O", "6c", 0, 0, 0.3173], ["O", "18f", 0.0009, 0.289, 0.7718]]}}, "notes_on_the_results": {"notes": ["The lowest orders that were compared lie within 1 meV per magnetic atom of each other, so in this method the crystal would order only below about 10 K, if at all, unless other pairs of spins couple more strongly.", "Through its 12 O, Sr shares edges with 6 Sr and 6 S, and corners with 6 Mn. Through its 6 O, Mn shares corners with 6 Sr and 6 S. Through its 4 O, S shares edges with 3 Sr, and corners with 3 Mn.", "The formation energy is relative to fcc Sr (ferromagnetic in r²SCAN, unlike the real metal; the moments lower that metal by about 8 meV per Sr atom), Mn's fitted energy, orthorhombic S₈ and O₂'s fitted energy.", "The SrSO₄ in the mixture lies 2 meV per atom below a measured form, which is in space group Pnma (COD 9004483).", "The magnetic order is undecided, since the lowest states are too close to rank with confidence.", "The gap depends on the order: in r²SCAN+U and on the same k-points, another state, with opposed spins and no net moment, has a gap that is 0.19 eV wider.", "Occupations of the d shells' natural orbitals, out of 1 for each spin, with U = 1.7 eV on Mn: Mn, majority 1.00 × 3, 0.99 × 2 and minority 0.07 × 2, 0.02, 0.01 × 2.", "The band gap is indirect, from the zone-boundary point k = (0.5, 0, 0.5) to Γ. Both edges of the gap belong to the majority spin. The least direct gap within one spin lies at Γ. Here k is in the reciprocal axes of the conventional cell."]}, "run_times": {"relaxation_and_ground_state": ["The learned potential PET-OMat, first guess at the structure, which DFT may not use (12 atoms): 10 s on 4 vCPUs (Intel Xeon).", "r²SCAN+U single point, 6 runs (spin-polarised): from 7 s (12 atoms, 98 k-points, light settings) to 10 s (12 atoms, 128 k-points, light settings) on 4 vCPUs (AMD EPYC), summing to 53 s.", "r²SCAN+U single point, 4 runs (spin-polarised): from 8 s (24 atoms, 54 k-points, light settings) to 13 s (24 atoms, 128 k-points) on 16 vCPUs (AMD EPYC), summing to 40 s.", "r²SCAN+U relaxation (12 atoms, 81 k-points, spin-polarised, 6 steps): 9 s on 16 vCPUs (AMD EPYC).", "r²SCAN+U single point with band energies, 2 runs (12 atoms, 256 k-points, spin-polarised): 11 s (bands at 22 k-points) and 15 s (bands at 68 k-points) on 16 vCPUs (AMD EPYC).", "Together these used 24 vCPU-minutes."]}}